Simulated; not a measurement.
{"formula": "K2MoBr6", "space_group": "I4/m", "property": "Bader charges", "method": {"name": "r²SCAN+U+rVV10 (U = 2.7 eV on Mo), with Bader's analysis of the density", "program": "our DFT code", "known_error": "In our tests on over 100 crystals, our DFT code's and VASP's mean charges of an element differed by 0.01 e in the median, and by about 0.3 e at most, in perchlorates, where our DFT code's match a calculation with all the electrons."}, "notes": ["Sites are numbered by element in the order of the structure's list, and are given only where an element's atoms differ by 0.05 e or more.", "A Bader charge is not an oxidation state: in a salt it's usually smaller, and in an alloy it also counts how the atoms share the space.", "Our own script averages the atoms' charges, and gives any maximum of the density on a bond between two like atoms of a non-metal or metalloid to those atoms.", "The remaining notes are on the crystal's structure and ground state.", "r²SCAN+U+rVV10 can choose the wrong magnetic order, or give one to a crystal that really has none."], "caution": "The crystal's structure or ground state is in some doubt; see the notes after the results.", "structure": {"cell": {"a": 6.988, "c": 11.233}, "sites": [["K", "4d", 0, 0.5, 0.25], ["Mo", "2a", 0, 0, 0], ["Br", "4e", 0, 0, 0.2322], ["Br", "8h", 0.1918, 0.3079, 0]], "relaxed_in": "r²SCAN+U+rVV10 (U = 2.7 eV on Mo)", "starting_structure": "a calculated one, made by putting other elements into a structure from the Materials Project or the Crystallography Open Database and relaxing it with the learned potential PET-OMat"}, "values": {"mean_charges_e": {"K": 0.87, "Mo": 1.72, "Br": -0.58}, "charges_of_unlike_sites_e": {"Br1": -0.64, "Br2": -0.54}, "mean_basin_volumes_Å3": {"K": 22.1, "Mo": 13.8, "Br": 36.0}}, "ground_state": {"method": "r²SCAN+U+rVV10", "program": "our DFT code", "energy_above_hull_meV_per_atom": 0, "magnetic_order": "antiferromagnetic"}, "notes_on_the_results": {"notes": ["The remaining notes are on the crystal's structure and ground state.", "The gap in r²SCAN+U+rVV10 may be too narrow, but a U on Mo or W can also open a gap in a crystal that is really a metal."]}, "run_times": {"this_property": ["Our DFT code, r²SCAN+U+rVV10 single point with Bader charges (18 atoms, 72 k-points, spin-polarised): 56 s on 16 vCPUs (Intel Xeon)."]}}